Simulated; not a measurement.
{"formula": "Be2Si2AsP3", "space_group": "C2", "property": "dielectric response", "method": {"name": "r²SCAN perturbation theory, at 0 K", "program": "dft", "known_error": "In our tests against measurements, in r²SCAN, electronic permittivities of main-group and closed-shell compounds were typically 4% too high (65 crystals), and static ones under 20 were 4% off (85, mostly measured at room temperature)."}, "notes": ["In our tests on crystals that have gaps under 1.5 eV and no Pb or Bi, the electronic permittivity was up to 40% off.", "The indices and the reflectance, at normal incidence, hold well below the gap and above the vibrations, and the polarisability is by Clausius and Mossotti's relation. A single permittivity is a mean over directions, and the single index and the reflectance follow from the mean electronic permittivity. The principal indices are listed lowest first, and the birefringence is their spread.", "Tensors have x along a and y in the plane of a and b, and a Born tensor is that of the atom at its site's listed position, with a row for each direction of the field. An element's sites are numbered in the structure's order.", "The listed frequencies are harmonic, at Γ and transverse, with each degenerate set given once. Stability away from Γ wasn't calculated.", "The static permittivity is for a cell that keeps its shape, so it leaves out any part from a piezoelectric strain.", "The remaining notes are on the crystal's structure and ground state.", "The gap in r²SCAN is typically 20 to 30% too narrow, by our tests."], "caution": "Some of these results are doubtful; see the notes after them.", "values": {"static_permittivity": 10.1, "electronic_permittivity": 8.94, "ionic_permittivity": 1.12, "refractive_index": 2.99, "principal_refractive_indices": [2.975, 2.985, 3.01], "birefringence": 0.034, "reflectance_below_the_gap": 0.249, "electronic_polarisability_Å3_per_formula_unit": 23.9, "static_permittivity_tensor": [[10.3, 0, 0.11], [0, 9.97, 0], [0.11, 0, 9.97]], "electronic_permittivity_tensor": [[9.06, 0, -0.01], [0, 8.91, 0], [-0.01, 0, 8.85]], "born_charges_e": [{"site": "Be", "mean": 1.1, "tensor": [[1.05, -0.08, -0.03], [0.09, 1.12, -0.15], [-0.02, 0.18, 1.12]]}, {"site": "Si", "mean": 1.94, "tensor": [[2.04, 0.12, 0.1], [-0.09, 1.86, 0.28], [0.06, -0.18, 1.92]]}, {"site": "As", "mean": -1.29, "tensor": [[-1.48, 0, 0.18], [0, -1.17, 0], [0.06, 0, -1.21]]}, {"site": "P1", "mean": -1.62, "tensor": [[-1.65, 0, -0.15], [0, -1.49, 0], [0.01, 0, -1.73]]}, {"site": "P2", "mean": -1.58, "tensor": [[-1.52, -0.12, -0.09], [-0.07, -1.66, -0.01], [-0.07, -0.08, -1.57]]}], "infrared_active_frequencies_cm-1": [169, 171, 200, 237, 238, 251, 311, 315, 354, 433, 441, 459, 468, 475, 484, 524, 526, 560, 564, 586, 588], "permittivity_that_each_adds": [0.01, 0.0, 0.02, 0.08, 0.0, 0.03, 0.01, 0.0, 0.02, 0.02, 0.05, 0.04, 0.0, 0.06, 0.07, 0.04, 0.04, 0.24, 0.18, 0.19, 0.03], "other_optical_frequencies_cm-1": [], "highest_polar_longitudinal_frequency_cm-1": 606}, "structure": {"cell": {"a": 11.519, "b": 5.168, "c": 5.174, "beta": 116.53}, "sites": [["Be", "4c", 0.128, 0, 0.8702], ["Si", "4c", 0.1268, 0.4867, 0.3824], ["As", "2a", 0, 0.761, 0], ["P", "2b", 0, 0.2283, 0.5], ["P", "4c", 0.25, 0.2424, 0.2379]], "relaxed_in": "r²SCAN", "starting_structure": "a calculated one from the Open Quantum Materials Database"}, "ground_state": {"method": "r²SCAN", "program": "dft", "energy_above_hull_meV_per_atom": 4, "magnetic_order": "none"}, "notes_on_the_results": {"notes": ["The k-mesh may be coarse for the vibrations. It wasn't refined further, since a small error in their forces would change the static permittivity by under 4%.", "The least direct gap is only 1.41 eV in r²SCAN, whose gaps are usually too narrow, so the electronic permittivity and the figures that follow from it may be too large. In our tests r²SCAN's ε∞ was 7% above measurement in GaAs, but 29% in Cu₂O, whose band edge has d states.", "Of the 1.12 that the ions add to the mean permittivity, 0.24 comes from the vibration at 560 cm⁻¹ (kinetic energy 73% Be and 18% P), 0.19 from that at 586 cm⁻¹ (74% Be and 23% P) and 0.18 from that at 564 cm⁻¹ (76% Be and 19% P). The polar vibrations' mean frequency, weighted by what each adds and taken over inverse squares, is 445 cm⁻¹. That leaves out those under 237 cm⁻¹, which together add only 0.03.", "The lowest optical vibration's kinetic energy is 40% As, 33% P and 20% Si, and the highest one's 86% Be."]}, "run_times": {"this_property": ["r²SCAN DFPT Γ-point phonons, permittivity and Born charges with their ground state (8 atoms, 144 k-points, 9×9×9 k-mesh for the density and further k-points of its own for the field's response): 47 s on 16 vCPUs (AMD EPYC)."]}}